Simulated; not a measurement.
{"series": "Ions by the loss of OH from Ge(OH)2X2, in the gas", "what_changes": "the ligand X", "about": "These values are gathered from the members' own records, and the series may have further members that aren't given here. A pair of members is compared in the methods that have both. The methods disagree on it if two put it in opposite orders, each by more than any stated margin, and it's otherwise too close to tell if one is within that margin. Signs are counted likewise. A percentage is null where the mean size is within the margin. Agreement between methods doesn't show that they're right.", "quantities": [{"quantity": "the threshold at 0 K of dissociative attachment, with the electron on what is lost, in eV", "methods_and_checks": ["A threshold is the least energy that an electron has to bring for the parts at rest, with no barrier or resonance calculated, and a negative one means that the step gives out energy. Single points in PySCF, in a triple-zeta basis with diffuse functions (quadruple zeta for CCSD(T)), on ωB97X-D3(BJ) structures, with a shared spin–orbit shift and, unless the value is vertical, zero-point energy. A member may never have been made. Each ion has the lowest form that any start reached. Other isomers weren't searched for, and may lie lower. Thresholds of attachment aren't checked against measurements."], "members": [{"member": "e⁻ + GeH2(OH)2 → GeH2(OH) + OH⁻ (X = H)", "ωB97M-V": 2.7, "PBE0-D3(BJ)": 2.71, "r²SCAN-D4": 2.66, "B2GP-PLYP-D3(BJ)": 2.73, "CCSD(T)": 2.75}, {"member": "e⁻ + GeMe2(OH)2 → GeMe2(OH) + OH⁻ (X = Me)", "ωB97M-V": 2.88, "PBE0-D3(BJ)": 2.87, "r²SCAN-D4": 2.81, "B2GP-PLYP-D3(BJ)": 2.87, "CCSD(T)": 2.93}, {"member": "e⁻ + GeF2(OH)2 → GeF2(OH) + OH⁻ (X = F)", "ωB97M-V": 2.67, "PBE0-D3(BJ)": 2.69, "r²SCAN-D4": 2.62, "B2GP-PLYP-D3(BJ)": 2.71, "CCSD(T)": 2.81}, {"member": "e⁻ + GeCl2(OH)2 → GeCl2(OH) + OH⁻ (X = Cl)", "ωB97M-V": 2.5, "PBE0-D3(BJ)": 2.5, "r²SCAN-D4": 2.44, "B2GP-PLYP-D3(BJ)": 2.51, "CCSD(T)": 2.6}], "agreement": {"margin": 0.05, "all methods": {"on_each_member's_sign": {"agree": 4, "disagree": 0}, "on_each_pair's_order": {"agree": 5, "disagree": 0, "too_close_to_tell": 1}}, "PBE0-D3(BJ) against ωB97M-V": {"on_each_member's_sign": {"agree": 4, "disagree": 0}, "on_each_pair's_order": {"agree": 5, "disagree": 0, "too_close_to_tell": 1}, "mean_difference": 0.005, "mean_absolute_difference_as_percent_of_the_mean_size": 0.4, "mean_absolute_difference_in_changes_between_members_as_percent_of_their_mean_size": 8.5}, "r²SCAN-D4 against ωB97M-V": {"on_each_member's_sign": {"agree": 4, "disagree": 0}, "on_each_pair's_order": {"agree": 5, "disagree": 0, "too_close_to_tell": 1}, "mean_difference": -0.055, "mean_absolute_difference_as_percent_of_the_mean_size": 2.0, "mean_absolute_difference_in_changes_between_members_as_percent_of_their_mean_size": 8.5}, "B2GP-PLYP-D3(BJ) against ωB97M-V": {"on_each_member's_sign": {"agree": 4, "disagree": 0}, "on_each_pair's_order": {"agree": 5, "disagree": 0, "too_close_to_tell": 1}, "mean_difference": 0.0175, "mean_absolute_difference_as_percent_of_the_mean_size": 0.8, "mean_absolute_difference_in_changes_between_members_as_percent_of_their_mean_size": 14.5}, "CCSD(T) against ωB97M-V": {"on_each_member's_sign": {"agree": 4, "disagree": 0}, "on_each_pair's_order": {"agree": 5, "disagree": 0, "too_close_to_tell": 1}, "mean_difference": 0.085, "mean_absolute_difference_as_percent_of_the_mean_size": 3.2, "mean_absolute_difference_in_changes_between_members_as_percent_of_their_mean_size": 27.4}}}, {"quantity": "the threshold at 0 K of dissociative ionisation, in eV", "methods_and_checks": ["A threshold is the least energy that an electron has to bring for the parts at rest, with no barrier or resonance calculated, and a negative one means that the step gives out energy. Single points in PySCF, in a triple-zeta basis with diffuse functions (quadruple zeta for CCSD(T)), on ωB97X-D3(BJ) structures, with a shared spin–orbit shift and, unless the value is vertical, zero-point energy. A member may never have been made. Each ion has the lowest form that any start reached. Other isomers weren't searched for, and may lie lower. The check that follows covers only the members that are marked as within it. On 16 measured thresholds of dissociative ionisation (of halomethanes, three hydrides and three carbonyls), ωB97M-V is off by a mean of 0.25 eV (2.1%), which passes the limit of 3% that was set beforehand, as do its trends."], "members": [{"member": "e⁻ + GeH2(OH)2 → GeH2(OH)⁺ + OH + 2 e⁻ (X = H)", "ωB97M-V": 11.89, "PBE0-D3(BJ)": 11.85, "r²SCAN-D4": 11.91, "B2GP-PLYP-D3(BJ)": 11.92, "CCSD(T)": 12.02}, {"member": "e⁻ + GeF2(OH)2 → GeF2(OH)⁺ + OH + 2 e⁻ (X = F)", "ωB97M-V": 13.61, "PBE0-D3(BJ)": 13.52, "r²SCAN-D4": 13.55, "B2GP-PLYP-D3(BJ)": 13.63, "CCSD(T)": 13.73}, {"member": "e⁻ + GeCl2(OH)2 → GeCl2(OH)⁺ + OH + 2 e⁻ (X = Cl)", "ωB97M-V": 12.45, "PBE0-D3(BJ)": 12.36, "r²SCAN-D4": 12.4, "B2GP-PLYP-D3(BJ)": 12.46, "CCSD(T)": 12.57}], "agreement": {"margin": 0.05, "all methods": {"on_each_member's_sign": {"agree": 3, "disagree": 0}, "on_each_pair's_order": {"agree": 3, "disagree": 0}}, "PBE0-D3(BJ) against ωB97M-V": {"on_each_member's_sign": {"agree": 3, "disagree": 0}, "on_each_pair's_order": {"agree": 3, "disagree": 0}, "mean_difference": -0.0733, "mean_absolute_difference_as_percent_of_the_mean_size": 0.6, "mean_absolute_difference_in_changes_between_members_as_percent_of_their_mean_size": 2.9}, "r²SCAN-D4 against ωB97M-V": {"on_each_member's_sign": {"agree": 3, "disagree": 0}, "on_each_pair's_order": {"agree": 3, "disagree": 0}, "mean_difference": -0.03, "mean_absolute_difference_as_percent_of_the_mean_size": 0.3, "mean_absolute_difference_in_changes_between_members_as_percent_of_their_mean_size": 4.7}, "B2GP-PLYP-D3(BJ) against ωB97M-V": {"on_each_member's_sign": {"agree": 3, "disagree": 0}, "on_each_pair's_order": {"agree": 3, "disagree": 0}, "mean_difference": 0.02, "mean_absolute_difference_as_percent_of_the_mean_size": 0.2, "mean_absolute_difference_in_changes_between_members_as_percent_of_their_mean_size": 1.2}, "CCSD(T) against ωB97M-V": {"on_each_member's_sign": {"agree": 3, "disagree": 0}, "on_each_pair's_order": {"agree": 3, "disagree": 0}, "mean_difference": 0.123, "mean_absolute_difference_as_percent_of_the_mean_size": 1.0, "mean_absolute_difference_in_changes_between_members_as_percent_of_their_mean_size": 0.6}}}, {"quantity": "the threshold at 0 K of dissociative attachment, with the electron on what remains, in eV", "methods_and_checks": ["A threshold is the least energy that an electron has to bring for the parts at rest, with no barrier or resonance calculated, and a negative one means that the step gives out energy. Single points in PySCF, in a triple-zeta basis with diffuse functions (quadruple zeta for CCSD(T)), on ωB97X-D3(BJ) structures, with a shared spin–orbit shift and, unless the value is vertical, zero-point energy. A member may never have been made. Each ion has the lowest form that any start reached. Other isomers weren't searched for, and may lie lower. Thresholds of attachment aren't checked against measurements."], "members": [{"member": "e⁻ + GeH2(OH)2 → GeH2(OH)⁻ + OH (X = H)", "ωB97M-V": 2.69, "PBE0-D3(BJ)": 2.67, "r²SCAN-D4": 2.66, "B2GP-PLYP-D3(BJ)": 2.85, "CCSD(T)": 2.83}, {"member": "e⁻ + GeF2(OH)2 → GeF2(OH)⁻ + OH (X = F)", "ωB97M-V": 1.0, "PBE0-D3(BJ)": 1.05, "r²SCAN-D4": 1.06, "B2GP-PLYP-D3(BJ)": 1.15, "CCSD(T)": 1.25}, {"member": "e⁻ + GeCl2(OH)2 → GeCl2(OH)⁻ + OH (X = Cl)", "ωB97M-V": 0.63, "PBE0-D3(BJ)": 0.67, "r²SCAN-D4": 0.67, "B2GP-PLYP-D3(BJ)": 0.76, "CCSD(T)": 0.84}], "agreement": {"margin": 0.05, "all methods": {"on_each_member's_sign": {"agree": 3, "disagree": 0}, "on_each_pair's_order": {"agree": 3, "disagree": 0}}, "PBE0-D3(BJ) against ωB97M-V": {"on_each_member's_sign": {"agree": 3, "disagree": 0}, "on_each_pair's_order": {"agree": 3, "disagree": 0}, "mean_difference": 0.0233, "mean_absolute_difference_as_percent_of_the_mean_size": 2.5, "mean_absolute_difference_in_changes_between_members_as_percent_of_their_mean_size": 3.4}, "r²SCAN-D4 against ωB97M-V": {"on_each_member's_sign": {"agree": 3, "disagree": 0}, "on_each_pair's_order": {"agree": 3, "disagree": 0}, "mean_difference": 0.0233, "mean_absolute_difference_as_percent_of_the_mean_size": 3.0, "mean_absolute_difference_in_changes_between_members_as_percent_of_their_mean_size": 4.4}, "B2GP-PLYP-D3(BJ) against ωB97M-V": {"on_each_member's_sign": {"agree": 3, "disagree": 0}, "on_each_pair's_order": {"agree": 3, "disagree": 0}, "mean_difference": 0.147, "mean_absolute_difference_as_percent_of_the_mean_size": 10.2, "mean_absolute_difference_in_changes_between_members_as_percent_of_their_mean_size": 1.5}, "CCSD(T) against ωB97M-V": {"on_each_member's_sign": {"agree": 3, "disagree": 0}, "on_each_pair's_order": {"agree": 3, "disagree": 0}, "mean_difference": 0.2, "mean_absolute_difference_as_percent_of_the_mean_size": 13.9, "mean_absolute_difference_in_changes_between_members_as_percent_of_their_mean_size": 5.3}}}]}